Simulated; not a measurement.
{"material": "amorphous Ga₀.₈Ta₀.₂O₁.₇ on monolayer WS₂", "family": "amorphous insulators on monolayer channels", "design": {"channel": "WS2", "host": "Ga", "guest": "Ta", "share": 0.2, "nitrogen": 0}, "what": "one cell of amorphous Ga₀.₈Ta₀.₂O₁.₇", "formula": "Ga35Ta9O75", "method": "Quenched from the melt with the learned potential PET-MAD, which also gave the vibrations, and relaxed with its cell in r²SCAN (our DFT code). The gap with vibrations is from one snapshot, so its difference from the gap at rest is noisy. A gap is at Γ. It passes over one filled level for every 20 anions, and up to as many empty ones that are spread over fewer than ten atoms. The optical permittivity is from r²SCAN in VASP.", "check_against_measurements": {"summary": "This method failed its check, against 20 barriers for holes by photoemission on MoS₂ and WS₂ of one or more layers. A change of insulator was 1.31 eV off (root mean square), where 0.5 was allowed and predicting no change gives 1.28. The values were 1.0 eV off, and the worst, one each of TiO₂ and ZnO, 2.5 eV. Three changes of channel on silica were 0.95 eV off, against 0.57. Six conduction edges by internal photoemission were from 0.4 eV too low to 1.4 eV too high. These figures are from before hydrogen was tethered to the anions in the melt. The channel's gap, which the barrier for electrons subtracts, is unchecked, as are the density, the permittivity and the bonds.", "properties": {}}, "caveats": ["By our own rule, a cell is partly crystallised if its cations' strongest Bragg peak is over half a perfect crystal's. Glassy ones have 0.15 to 0.4 of it, and some lie between.", "The hybrid's gaps of these glasses can miss those of real films by about 2 eV either way. Silica's is 9.9 eV against a measured 8.9 (Afanas'ev and Stesmans, 2000)."], "quench_ps": 14.7, "partly_crystallised": false, "density_g_cm3": 5.431, "optical_permittivity_zz": 3.311, "gap_ev": {"r2scan": 3.206, "hse06": 4.356, "dielectric_dependent_pbe0": 5.627, "dielectric_dependent_pbe0_with_vibrations": 5.402}, "cations": {"Ga": {"anions_around": 4.343, "median_bond_angstrom": 1.879}, "Ta": {"anions_around": 5.556, "median_bond_angstrom": 1.959}}, "largest_force_left_ev_angstrom": 0.227, "structure_from_learned_potential": {"lattice_angstrom": [[11.747, 0.0, 0.0], [0.0, 11.747, 0.0], [0.0, 0.0, 11.747]], "sites_fractional": [["O", 0.522, 0.1227, 0.9145], ["Ga", 0.4053, 0.6472, 0.7082], ["O", 0.9555, 0.9091, 0.952], ["O", 0.3639, 0.7039, 0.0613], ["Ga", 0.6969, 0.1711, 0.1918], ["O", 0.9129, 0.5222, 0.6809], ["Ga", 0.9703, 0.4522, 0.955], ["O", 0.6806, 0.8008, 0.3201], ["O", 0.3258, 0.7221, 0.6003], ["Ga", 0.7652, 0.8579, 0.6541], ["O", 0.3889, 0.9212, 0.9531], ["O", 0.9394, 0.1539, 0.9865], ["O", 0.5252, 0.3908, 0.4811], ["O", 0.2608, 0.929, 0.5043], ["O", 0.0184, 0.1271, 0.7578], ["O", 0.7287, 0.3123, 0.2523], ["O", 0.9913, 0.5936, 0.4571], ["O", 0.9982, 0.7902, 0.1557], ["Ga", 0.5719, 0.6753, 0.3714], ["Ga", 0.0349, 0.2163, 0.4993], ["O", 0.287, 0.1223, 0.776], ["O", 0.4131, 0.2592, 0.6507], ["O", 0.149, 0.7917, 0.3583], ["O", 0.7727, 0.9681, 0.5384], ["O", 0.4175, 0.1526, 0.4226], ["Ga", 0.2609, 0.2262, 0.6568], ["Ta", 0.5012, 0.2437, 0.5246], ["O", 0.8841, 0.2088, 0.5876], ["Ga", 0.9185, 0.2095, 0.8431], ["Ga", 0.3664, 0.1802, 0.9081], ["O", 0.8123, 0.4677, 0.9138], ["Ga", 0.6229, 0.7441, 0.8433], ["O", 0.1515, 0.412, 0.3314], ["Ga", 0.1264, 0.9339, 0.5897], ["Ga", 0.7836, 0.5003, 0.7607], ["O", 0.3592, 0.1178, 0.0544], ["O", 0.9852, 0.2478, 0.3436], ["Ga", 0.4823, 0.0565, 0.3047], ["O", 0.9055, 0.8828, 0.3583], ["Ta", 0.7419, 0.4732, 0.2417], ["O", 0.5555, 0.6678, 0.2044], ["O", 0.1126, 0.028, 0.3469], ["O", 0.1801, 0.2413, 0.9278], ["Ga", 0.581, 0.5019, 0.5794], ["O", 0.1205, 0.4995, 0.894], ["Ta", 0.2864, 0.7535, 0.452], ["O", 0.0199, 0.356, 0.0836], ["Ga", 0.0929, 0.8883, 0.0287], ["O", 0.7316, 0.1314, 0.0388], ["Ga", 0.2386, 0.5308, 0.264], ["Ga", 0.0273, 0.3755, 0.2444], ["O", 0.7043, 0.4154, 0.6484], ["O", 0.3314, 0.0266, 0.2765], ["O", 0.1167, 0.5628, 0.6485], ["O", 0.1471, 0.1776, 0.1733], ["Ga", 0.26, 0.0638, 0.4155], ["Ga", 0.4901, 0.4328, 0.8514], ["O", 0.959, 0.5993, 0.0134], ["O", 0.5854, 0.9867, 0.3928], ["O", 0.6653, 0.4756, 0.1068], ["O", 0.2417, 0.5928, 0.4187], ["O", 0.6708, 0.598, 0.8044], ["Ga", 0.7488, 0.2638, 0.6463], ["Ta", 0.9593, 0.6334, 0.1623], ["O", 0.9754, 0.3527, 0.8234], ["O", 0.795, 0.6491, 0.1868], ["O", 0.3681, 0.3416, 0.8878], ["Ta", 0.6685, 0.7878, 0.1426], ["O", 0.9109, 0.4816, 0.2477], ["O", 0.1328, 0.9321, 0.7485], ["Ga", 0.9122, 0.0613, 0.6397], ["Ga", 0.2457, 0.0515, 0.1375], ["Ga", 0.9992, 0.863, 0.8087], ["O", 0.7693, 0.1945, 0.7925], ["O", 0.8237, 0.7262, 0.597], ["O", 0.618, 0.3506, 0.8761], ["O", 0.1904, 0.3518, 0.7148], ["O", 0.4727, 0.5051, 0.7068], ["O", 0.3654, 0.4936, 0.1944], ["Ga", 0.8641, 0.015, 0.0471], ["Ga", 0.0421, 0.4199, 0.6895], ["O", 0.2026, 0.181, 0.5162], ["Ga", 0.4921, 0.0222, 0.0402], ["Ta", 0.3354, 0.7763, 0.93], ["O", 0.9662, 0.0163, 0.172], ["O", 0.7793, 0.8945, 0.1068], ["O", 0.4189, 0.7527, 0.3752], ["Ta", 0.0468, 0.8847, 0.2846], ["O", 0.0286, 0.0501, 0.5388], ["O", 0.1473, 0.0359, 0.983], ["O", 0.8896, 0.9323, 0.7208], ["O", 0.6385, 0.1856, 0.5722], ["O", 0.0647, 0.7936, 0.5682], ["O", 0.6658, 0.7084, 0.9949], ["O", 0.467, 0.7425, 0.8206], ["O", 0.0501, 0.3691, 0.5396], ["Ga", 0.6743, 0.5411, 0.9659], ["Ga", 0.6564, 0.205, 0.913], ["Ga", 0.0246, 0.126, 0.2607], ["Ga", 0.0782, 0.209, 0.0366], ["O", 0.1085, 0.5869, 0.1992], ["O", 0.0048, 0.7115, 0.7746], ["O", 0.7724, 0.0726, 0.2914], ["O", 0.2872, 0.6445, 0.8171], ["O", 0.5477, 0.122, 0.1808], ["O", 0.6638, 0.5378, 0.3594], ["O", 0.6665, 0.8654, 0.7667], ["Ga", 0.4559, 0.5852, 0.1126], ["Ga", 0.1487, 0.07, 0.8315], ["O", 0.5079, 0.5393, 0.9668], ["O", 0.17, 0.7882, 0.9341], ["Ga", 0.1155, 0.4978, 0.4662], ["Ta", 0.9709, 0.6666, 0.5968], ["Ga", 0.2162, 0.3788, 0.8679], ["Ga", 0.1357, 0.6299, 0.8016], ["O", 0.5603, 0.6445, 0.5294], ["Ta", 0.7415, 0.946, 0.3809], ["O", 0.1732, 0.913, 0.1599], ["O", 0.5539, 0.8954, 0.113]]}, "structure_after_r2scan": {"lattice_angstrom": [[11.662, 0.359, 0.129], [0.359, 11.862, 0.288], [0.129, 0.288, 11.665]], "sites_fractional": [["O", 0.5169, 0.1222, 0.9064], ["Ga", 0.4077, 0.6435, 0.7147], ["O", 0.9372, 0.9237, 0.9479], ["O", 0.3581, 0.7097, 0.0636], ["Ga", 0.6988, 0.1802, 0.2362], ["O", 0.911, 0.5264, 0.6762], ["Ga", 0.9701, 0.4514, 0.9565], ["O", 0.6656, 0.8007, 0.3208], ["O", 0.3132, 0.7002, 0.6053], ["Ga", 0.7544, 0.8698, 0.6361], ["O", 0.3664, 0.9196, 0.9185], ["O", 0.9237, 0.1637, 0.9994], ["O", 0.5509, 0.3961, 0.4833], ["O", 0.2559, 0.9105, 0.4999], ["O", 0.0172, 0.1314, 0.767], ["O", 0.7525, 0.3211, 0.262], ["O", 0.9926, 0.5945, 0.4511], ["O", 0.0094, 0.7887, 0.1433], ["Ga", 0.5771, 0.6782, 0.3842], ["Ga", 0.0333, 0.2172, 0.4979], ["O", 0.2883, 0.127, 0.7772], ["O", 0.401, 0.2761, 0.5978], ["O", 0.1636, 0.7699, 0.3394], ["O", 0.7297, 0.9429, 0.4952], ["O", 0.4344, 0.0956, 0.4703], ["Ga", 0.2674, 0.2284, 0.6488], ["Ta", 0.5191, 0.2461, 0.4931], ["O", 0.8815, 0.2177, 0.5945], ["Ga", 0.9114, 0.2165, 0.8525], ["Ga", 0.3528, 0.1849, 0.9177], ["O", 0.8128, 0.4709, 0.9175], ["Ga", 0.6184, 0.7452, 0.8336], ["O", 0.1573, 0.4052, 0.3226], ["Ga", 0.1138, 0.9261, 0.5755], ["Ga", 0.7849, 0.5013, 0.7618], ["O", 0.3637, 0.0972, 0.0598], ["O", 0.9901, 0.2457, 0.3449], ["Ga", 0.4836, 0.0817, 0.3177], ["O", 0.912, 0.8636, 0.3473], ["Ta", 0.7546, 0.4786, 0.2475], ["O", 0.5548, 0.6799, 0.2018], ["O", 0.0977, 0.0084, 0.3453], ["O", 0.1987, 0.2508, 0.9544], ["Ga", 0.581, 0.4969, 0.5896], ["O", 0.1162, 0.497, 0.8899], ["Ta", 0.2816, 0.7349, 0.4542], ["O", 0.0186, 0.3505, 0.0794], ["Ga", 0.0793, 0.9096, 0.0306], ["O", 0.7126, 0.1342, 0.0705], ["Ga", 0.246, 0.5252, 0.262], ["Ga", 0.0369, 0.3613, 0.2376], ["O", 0.706, 0.4138, 0.6636], ["O", 0.3342, 0.0517, 0.2892], ["O", 0.115, 0.5597, 0.6493], ["O", 0.1262, 0.1656, 0.1793], ["Ga", 0.283, 0.0555, 0.4432], ["Ga", 0.493, 0.4325, 0.866], ["O", 0.9586, 0.6006, 0.007], ["O", 0.6233, 0.0273, 0.2745], ["O", 0.667, 0.4915, 0.1195], ["O", 0.2443, 0.5753, 0.4194], ["O", 0.6659, 0.5987, 0.8013], ["Ga", 0.7405, 0.2622, 0.6571], ["Ta", 0.9693, 0.6353, 0.1535], ["O", 0.973, 0.3529, 0.8247], ["O", 0.8006, 0.6593, 0.1824], ["O", 0.3727, 0.3422, 0.8839], ["Ta", 0.6678, 0.7801, 0.1363], ["O", 0.9241, 0.4847, 0.2427], ["O", 0.1202, 0.9294, 0.7366], ["Ga", 0.9225, 0.0759, 0.6586], ["Ga", 0.2452, 0.0542, 0.1577], ["Ga", 0.9851, 0.8646, 0.8099], ["O", 0.7647, 0.1897, 0.8056], ["O", 0.8265, 0.7367, 0.5925], ["O", 0.6204, 0.349, 0.9068], ["O", 0.1885, 0.3455, 0.7181], ["O", 0.4726, 0.4992, 0.7173], ["O", 0.384, 0.495, 0.2049], ["Ga", 0.8479, 0.0208, 0.0616], ["Ga", 0.0416, 0.4182, 0.6879], ["O", 0.1983, 0.1681, 0.5233], ["Ga", 0.4735, 0.9937, 0.9933], ["Ta", 0.318, 0.7728, 0.9259], ["O", 0.9776, 0.004, 0.1546], ["O", 0.7757, 0.8999, 0.1517], ["O", 0.4188, 0.7396, 0.3817], ["Ta", 0.0617, 0.8755, 0.2743], ["O", 0.0182, 0.0527, 0.5362], ["O", 0.1368, 0.0469, 0.9708], ["O", 0.878, 0.9378, 0.7047], ["O", 0.6384, 0.1865, 0.5821], ["O", 0.0733, 0.7844, 0.551], ["O", 0.6743, 0.7097, 0.9868], ["O", 0.4604, 0.7413, 0.817], ["O", 0.053, 0.3664, 0.539], ["Ga", 0.6746, 0.5435, 0.9688], ["Ga", 0.6487, 0.1995, 0.9322], ["Ga", 0.9892, 0.1105, 0.2711], ["Ga", 0.0743, 0.1963, 0.0329], ["O", 0.1216, 0.5843, 0.184], ["O", 0.0015, 0.7176, 0.7683], ["O", 0.8247, 0.0858, 0.297], ["O", 0.2805, 0.6442, 0.8259], ["O", 0.5492, 0.2227, 0.3225], ["O", 0.6777, 0.548, 0.3651], ["O", 0.6582, 0.8681, 0.756], ["Ga", 0.462, 0.592, 0.117], ["Ga", 0.1558, 0.0552, 0.8163], ["O", 0.5086, 0.5445, 0.9705], ["O", 0.1556, 0.8044, 0.9343], ["Ga", 0.114, 0.488, 0.4544], ["Ta", 0.9717, 0.6673, 0.5894], ["Ga", 0.2176, 0.3783, 0.8665], ["Ga", 0.1317, 0.6251, 0.7928], ["O", 0.5638, 0.6434, 0.5436], ["Ta", 0.758, 0.9309, 0.3395], ["O", 0.1865, 0.9137, 0.1528], ["O", 0.5622, 0.8918, 0.0729]]}, "run_times": ["r²SCAN and HSE06 on the channel in our DFT code, 2 runs (3 to 12 atoms): 22 to 28 s each on 16 vCPUs (AMD EPYC, Intel Xeon).", "melt, quench and vibrations of the glass with PET-MAD, 6 runs (119 atoms): 1,304 to 4,100 s each on 4 vCPUs (AMD EPYC, Intel Xeon).", "r²SCAN relaxation of the glass in our DFT code, 6 runs (119 atoms): 457 to 924 s each on 16 vCPUs (AMD EPYC, Intel Xeon).", "levels of the glass in our DFT code, once with HSE06 and twice with dielectric-dependent PBE0, 6 runs (119 atoms): 410 to 1,255 s each on 16 vCPUs (AMD EPYC, Intel Xeon).", "melt and quench of the film with PET-MAD, 16 runs (136 atoms): 1,053 to 2,653 s each on 4 vCPUs (AMD EPYC, Intel Xeon).", "relaxation of the sheet on the film with PET-MAD and D3, 16 runs (172 atoms): 337 to 1,108 s each on 4 vCPUs (AMD EPYC, Intel Xeon).", "r²SCAN+rVV10 relaxation of the stack in our DFT code, 16 runs (172 atoms): 67 to 192 s each on 16 vCPUs (AMD EPYC, Intel Xeon)."]}